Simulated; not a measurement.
{"molecule": "CaMe2", "what": "The cross section and rate for the ionisation of dimethylcalcium by electrons, with its polarisability, in the gas", "formula": "C2H6Ca", "ligands": {"Me": "methyl"}, "about": "Each species is calculated as one molecule in vacuum, in its lowest form found. Molecules are chosen to fill series, and some have never been made.", "series": ["The ions of MMe2, in the gas", "The ions of CaX2, in the gas"], "method": {"structure": "The lowest form found of the neutral, a singlet, from starts that the learned potential OrbMol-v2 proposed. It was relaxed in ωB97X-D3(BJ), in PySCF.", "cross_section": "The binary-encounter-Bethe (BEB) model of Kim and Rudd (Phys. Rev. A 50, 3954), a formula with no fitted constant, on the binding and kinetic energies of Hartree–Fock orbitals from PySCF 2.15.1. Those are in def2-TZVP. The level with the largest share (95%) of the orbital that ωB97X-D3(BJ)'s ion lacks is moved to ωB97M-V's vertical ionisation energy, as is any that lies above that, and the others keep Hartree–Fock's energies, which are often too deep. The rates depend strongly on those levels, so they're rougher than the peak. It's the total over all the ions that a collision gives, but leaves out excitation followed by autoionisation. Orbitals of like energies are listed together. Atoms beyond Ne have that basis uncontracted, and SBKJC core potentials, after Huo and Kim (Chem. Phys. Lett. 319, 576). Ionisation from those cores is left out.", "on_G₀W₀'s_levels": "The same sum, on ωB97X-D3(BJ)'s orbitals in that basis, with their binding energies from PySCF's G₀W₀ (density-fitted, by analytic continuation), and with no level moved. Each estimates a band of the photoelectron spectrum, without spin–orbit coupling, though beyond about 20 eV a real band often breaks up into satellites. Levels that DFT puts deeper than 40 eV only keep DFT's energies, and are marked so. A level's make-up is Löwdin's, in the free atoms' orbitals.", "dipole_and_polarisability": "ωB97M-V without its VV10 term, in PySCF, with all electrons in x2c-TZVPPall and diffuse functions. The polarisability is the electronic part alone, from the dipole in small static fields."}, "checks_against_measurements": ["On 13 measured peak cross sections of main-group molecules (etchants, CO2 and halides of Si, Ga, Ge and Sn), BEB on Hartree–Fock's levels is off by a mean of 1.54 Å² (20.6%), and it misses the limits that were set beforehand (20% in values, 50% in their differences, and 85% of those with the right sign). Its mean signed error is -9.8%, and its largest is 3.71 Å². Its differences between related molecules are 38% off, and 10 of the 11 that are clearly not zero have the right sign. On those 13, BEB on G₀W₀'s levels is off by 22.7%, and misses the limits too. On 7 more (alcohols, oxides of nitrogen and C2H2), which are too few to judge, the two are off by 12.5% and 20.6%, or 16.1% and 19.5% with a rough value for SiMe4.", "The rates, and the cross sections away from the peak, aren't checked.", "On 240 measured photoelectron bands up to 20 eV, of 50 small closed-shell molecules with no metal (matched in order), G₀W₀ is off by a mean of 0.24 eV (1.6%) and at most 1.0 eV, which passes the limit of 3% that was set beforehand. On 58 measured first bands of closed shells, many with heavy atoms, G₀W₀ is off by a mean of 0.15 eV (1.3%) and at most 0.5 eV, which passes the limit of 3% that was set beforehand. Radicals' aren't checked.", "On 16 measured polarisabilities (of hydrides, halides, three metallocenes and OsO4), ωB97M-V is off by a mean of 0.31 Å³ (3.6%), which passes the limit of 6% that was set beforehand, as do its trends. It had no case like this one, so this counts as unchecked."], "vertical_ionisation_energy_eV": {"ωB97M-V": 7.53, "PBE0-D3(BJ)": 7.11, "r²SCAN-D4": 6.88, "B2GP-PLYP-D3(BJ)": 7.31, "CCSD(T)": 7.53}, "Hartree–Fock_orbitals_[binding_eV,kinetic_eV,electrons]": [[8.0, 26.2, 2, "moved to the ionisation energy"], [9.1, 23.4, 2], [12.9, 24.2, 8], [23.0, 31.6, 4], [302.9, 436.0, 4]], "BEB_cross_section_Å²": {"8 eV": 0.137, "10 eV": 0.919, "12 eV": 1.85, "15 eV": 3.65, "20 eV": 6.35, "30 eV": 9.43, "50 eV": 11.3, "70 eV": 11.2, "100 eV": 10.4, "200 eV": 7.69, "500 eV": 4.28, "1000 eV": 2.54}, "its_peak": {"eV": 58, "Å²": 11.3}, "BEB_rate_coefficient_for_Maxwellian_electrons_m³_per_s": {"kT = 2 eV": {"value": 1e-15, "with_the_methods'_highest_and_lowest_ionisation_energies": [1e-15, 1.4e-15]}, "kT = 3 eV": {"value": 5.6e-15, "with_the_methods'_highest_and_lowest_ionisation_energies": [5.6e-15, 7e-15]}, "kT = 5 eV": {"value": 2.6e-14, "with_the_methods'_highest_and_lowest_ionisation_energies": [2.6e-14, 3e-14]}, "kT = 10 eV": {"value": 1e-13, "with_the_methods'_highest_and_lowest_ionisation_energies": [1e-13, 1.1e-13]}}, "on_G₀W₀'s_levels": {"G₀W₀_levels_[binding_eV,kinetic_eV,electrons,make-up]": [[7.6, 27.2, 2, "88% C 2p"], [8.6, 23.9, 2, "78% C 2p"], [12.3, 24.7, 8, "58% C 2p, 40% H 1s"], [20.2, 32.5, 4, "52% C 2s, 44% H 1s"], [277.1, 435.6, 4, "100% C 1s", "DFT's"]], "BEB_cross_section_Å²": {"8 eV": 0.1, "10 eV": 0.983, "12 eV": 1.93, "15 eV": 4.04, "20 eV": 6.86, "30 eV": 10.2, "50 eV": 12.1, "70 eV": 12.0, "100 eV": 11.0, "200 eV": 8.14, "500 eV": 4.52, "1000 eV": 2.68}, "its_peak": {"eV": 56, "Å²": 12.1}, "BEB_rate_coefficient_for_Maxwellian_electrons_m³_per_s": {"kT = 2 eV": 1.1e-15, "kT = 3 eV": 6e-15, "kT = 5 eV": 2.8e-14, "kT = 10 eV": 1.1e-13}, "agreement": "Its first level, at 7.63 eV, is 1% above ωB97M-V's vertical ionisation energy. Its peak is 7% above that on Hartree–Fock's levels, and its rate at kT = 3 eV is 8% above theirs."}, "in_ωB97M-V": {"dipole_moment_D": 4.08, "mean_polarisability_Å³": 9.86}, "atoms_in_ωB97X-D3(BJ)_Å": "Ca 0.000 0.000 0.000; C -0.742 -2.276 -0.242; H -1.786 -2.456 0.054; H -0.149 -3.015 0.317; H -0.678 -2.586 -1.296; C 0.829 1.826 -1.329; H 0.332 1.854 -2.310; H 1.903 1.737 -1.551; H 0.700 2.832 -0.905", "run_times": ["ωB97X-D3(BJ) relaxations of a neutral species, with its vibrations, and its single points in four functionals and with spin–orbit coupling, and its ions at that structure, its Hartree–Fock orbitals and its dipole in small fields, in PySCF (9 atoms): 371 s on 4 vCPUs (AMD EPYC).", "ωB97X-D3(BJ) single points of a neutral and its cation, with the neutral's Hartree–Fock orbitals and G0W0 levels, in PySCF (9 atoms): 22 s on 4 vCPUs (AMD EPYC)."]}